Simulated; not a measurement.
{"material": "amorphous Sc₀.₇Ga₀.₃O₁.₅ on 4H-SiC", "family": "amorphous insulators on GaN and silicon carbide", "design": {"channel": "4H-SiC", "host": "Sc", "guest": "Ga", "share": 0.3, "nitrogen": 0}, "what": "one cell of amorphous Sc₀.₇Ga₀.₃O₁.₅", "formula": "Ga13Sc31O66", "method": "Quenched from the melt with the learned potential PET-MAD, which also gave the vibrations, and relaxed with its cell in r²SCAN (our DFT code). The gap with vibrations is from one snapshot, so its difference from the gap at rest is noisy. A gap is at Γ. It passes over one filled level for every 20 anions, and up to as many empty ones that are spread over fewer than ten atoms. Our DFT code is version 0.2.0, and VASP is version 6.6.1, in our patched build r10. PET-MAD gives forces in two ways, as the gradient of its energy and by a quicker direct prediction, which needn't agree with it. This cell was quenched with the gradient, and the glasses in the method's own check against measurements with the direct forces. The optical permittivity is from r²SCAN in VASP.", "check_against_measurements": {"summary": "Barriers for holes were compared with 18 photoemission values from three groups, mostly of simple oxides on GaN. A change of insulator within one group's values was 0.63 eV off, against 1.03 eV for predicting no change, but among the metal oxides alone it was hardly better than predicting no change. Barriers for electrons failed the same check (1.6 eV off, no better than no change), and oxynitrides, the interface's own dipole and the other properties are unchecked.", "properties": {"barrier for holes": {"bar": "missed, with an error in a change of 0.63 eV, where 0.5 was allowed and predicting no change gives 1.03", "least_change_taken_as_resolved": "0.65 eV"}}, "failed": {"barrier for electrons": "an error in a change of 1.63 eV, against a bar of 0.50 and 1.60 for predicting no change"}}, "known_limit": "Against 12 measured cases on GaN and SiC, ten of this method's conduction edges were within about 0.8 eV, as often high as low. MgO's was about 3 eV too low, and that of an oxide of Al and Ti 1.5 eV too high. So a change in the barrier for electrons between insulators was no better than predicting none.", "caveats": ["By our own rule, a cell is partly crystallised if its cations' strongest Bragg peak is over half a perfect crystal's. Glassy ones have 0.15 to 0.4 of it, and some lie between.", "The hybrid's gaps of these glasses can miss those of real films by about 2 eV either way. Silica's is 9.9 eV against a measured 8.9 (Afanas'ev and Stesmans, 2000), and MgO's barriers on GaN are 2.3 eV for holes and 0.1 for electrons, against a measured 1.2 and 2.8 (Supardan and colleagues, 2019)."], "quench_ps": 14.7, "partly_crystallised": false, "density_g_cm3": 4.096, "optical_permittivity_zz": 3.932, "gap_ev": {"r2scan": 4.129, "hse06": 5.202, "dielectric_dependent_pbe0": 5.989, "dielectric_dependent_pbe0_with_vibrations": 5.747}, "cations": {"Ga": {"anions_around": 4.615, "median_bond_angstrom": 1.885}, "Sc": {"anions_around": 5.839, "median_bond_angstrom": 2.106}}, "largest_force_left_ev_angstrom": 0.043, "structure_from_learned_potential": {"lattice_angstrom": [[11.108, 0.0, 0.0], [0.0, 11.108, 0.0], [0.0, 0.0, 11.108]], "sites_fractional": [["Sc", 0.2475, 0.4486, 0.2906], ["O", 0.9925, 0.9771, 0.4237], ["O", 0.4655, 0.0089, 0.931], ["Sc", 0.9177, 0.548, 0.4134], ["Ga", 0.1446, 0.7371, 0.5599], ["Sc", 0.3623, 0.5023, 0.5298], ["O", 0.4767, 0.3318, 0.5611], ["Sc", 0.0353, 0.6312, 0.8759], ["Sc", 0.7394, 0.9378, 0.1013], ["O", 0.1872, 0.3219, 0.165], ["Ga", 0.8431, 0.2184, 0.6488], ["O", 0.319, 0.9666, 0.7071], ["Sc", 0.8875, 0.718, 0.6479], ["Ga", 0.8372, 0.0597, 0.3919], ["Sc", 0.3307, 0.2177, 0.5211], ["Ga", 0.4226, 0.8739, 0.6142], ["O", 0.9913, 0.2143, 0.5675], ["Sc", 0.5131, 0.0001, 0.34], ["Sc", 0.9233, 0.8307, 0.3501], ["O", 0.0331, 0.4249, 0.3398], ["O", 0.648, 0.3477, 0.3542], ["O", 0.7648, 0.0993, 0.5431], ["O", 0.6265, 0.51, 0.7684], ["Sc", 0.1729, 0.9753, 0.3584], ["O", 0.3675, 0.1419, 0.1435], ["O", 0.7649, 0.1315, 0.0878], ["Ga", 0.3051, 0.6276, 0.7505], ["O", 0.6244, 0.5525, 0.1136], ["O", 0.225, 0.6018, 0.6067], ["O", 0.0784, 0.7646, 0.7206], ["O", 0.7432, 0.5918, 0.3526], ["O", 0.819, 0.4321, 0.1624], ["O", 0.3711, 0.4649, 0.9933], ["Sc", 0.2811, 0.3808, 0.8524], ["Sc", 0.2866, 0.6227, 0.0135], ["Sc", 0.7244, 0.2523, 0.2263], ["O", 0.9481, 0.3458, 0.7448], ["O", 0.901, 0.2004, 0.3111], ["O", 0.5741, 0.7468, 0.9001], ["O", 0.876, 0.6221, 0.7977], ["Sc", 0.7137, 0.9256, 0.6044], ["O", 0.3388, 0.2295, 0.9384], ["O", 0.4383, 0.7131, 0.6722], ["O", 0.6676, 0.1096, 0.3318], ["Sc", 0.8982, 0.988, 0.8432], ["Sc", 0.805, 0.4651, 0.7267], ["O", 0.2958, 0.7446, 0.8695], ["O", 0.9429, 0.9625, 0.0219], ["Sc", 0.0617, 0.2535, 0.4113], ["O", 0.8578, 0.544, 0.5758], ["Ga", 0.0753, 0.6859, 0.1676], ["O", 0.3873, 0.4714, 0.7261], ["O", 0.6875, 0.7319, 0.6351], ["Ga", 0.5425, 0.377, 0.7095], ["O", 0.1122, 0.0615, 0.1818], ["O", 0.8514, 0.8894, 0.704], ["Sc", 0.3684, 0.7567, 0.3256], ["O", 0.1235, 0.2805, 0.8858], ["O", 0.9834, 0.2538, 0.0594], ["O", 0.471, 0.1134, 0.4705], ["O", 0.5587, 0.9479, 0.6999], ["O", 0.7144, 0.979, 0.9184], ["O", 0.9367, 0.6497, 0.2457], ["Ga", 0.702, 0.4291, 0.0354], ["O", 0.9872, 0.4932, 0.9874], ["O", 0.2748, 0.2239, 0.698], ["O", 0.5277, 0.5591, 0.4793], ["O", 0.5615, 0.922, 0.1527], ["O", 0.2491, 0.3671, 0.4567], ["Sc", 0.6323, 0.7068, 0.4541], ["Sc", 0.4216, 0.3121, 0.0946], ["Sc", 0.1918, 0.1817, 0.0548], ["Sc", 0.0196, 0.4126, 0.1486], ["O", 0.1895, 0.541, 0.8561], ["O", 0.0692, 0.0323, 0.7904], ["Ga", 0.7796, 0.6088, 0.1886], ["Sc", 0.4029, 0.1227, 0.8058], ["O", 0.301, 0.5998, 0.3746], ["Ga", 0.5828, 0.6688, 0.7502], ["O", 0.3708, 0.7456, 0.1219], ["Ga", 0.5754, 0.9079, 0.8624], ["O", 0.7666, 0.8475, 0.4468], ["O", 0.8279, 0.1455, 0.7993], ["O", 0.2217, 0.9724, 0.9894], ["Ga", 0.9615, 0.3429, 0.9128], ["Sc", 0.5566, 0.731, 0.1063], ["O", 0.5491, 0.2348, 0.8031], ["Sc", 0.0956, 0.1966, 0.7256], ["O", 0.0984, 0.8336, 0.2381], ["O", 0.7774, 0.359, 0.9079], ["Sc", 0.5604, 0.5009, 0.3109], ["O", 0.4185, 0.4099, 0.248], ["O", 0.8485, 0.9644, 0.2452], ["O", 0.6044, 0.297, 0.0754], ["O", 0.169, 0.5559, 0.1521], ["Sc", 0.3841, 0.9721, 0.0947], ["O", 0.5028, 0.857, 0.4644], ["O", 0.7145, 0.3238, 0.6274], ["O", 0.7452, 0.7573, 0.1193], ["Sc", 0.9381, 0.1057, 0.1497], ["Sc", 0.6174, 0.231, 0.4851], ["Ga", 0.0936, 0.9148, 0.0811], ["O", 0.0839, 0.7484, 0.0116], ["O", 0.9972, 0.7095, 0.4811], ["O", 0.3466, 0.9392, 0.2817], ["Sc", 0.197, 0.893, 0.8153], ["O", 0.244, 0.8405, 0.4782], ["O", 0.5375, 0.6959, 0.2865], ["O", 0.1961, 0.135, 0.4307], ["Sc", 0.6911, 0.1811, 0.9221]]}, "structure_after_r2scan": {"lattice_angstrom": [[11.139, 0.032, -0.1], [0.032, 11.049, 0.029], [-0.1, 0.029, 11.055]], "sites_fractional": [["Sc", 0.2499, 0.4468, 0.292], ["O", 0.9947, 0.9781, 0.4218], ["O", 0.4622, 0.0015, 0.9302], ["Sc", 0.9196, 0.5467, 0.4125], ["Ga", 0.1453, 0.7381, 0.563], ["Sc", 0.3658, 0.508, 0.531], ["O", 0.4763, 0.3366, 0.5616], ["Sc", 0.036, 0.6317, 0.874], ["Sc", 0.7374, 0.9354, 0.0991], ["O", 0.1943, 0.3151, 0.1624], ["Ga", 0.8427, 0.2212, 0.6507], ["O", 0.3157, 0.9675, 0.7075], ["Sc", 0.8842, 0.7246, 0.6422], ["Ga", 0.8357, 0.0583, 0.3945], ["Sc", 0.3312, 0.2217, 0.5252], ["Ga", 0.412, 0.8733, 0.6038], ["O", 0.9895, 0.2142, 0.5677], ["Sc", 0.5008, 0.0269, 0.3201], ["Sc", 0.925, 0.8296, 0.3489], ["O", 0.0344, 0.4214, 0.3373], ["O", 0.6541, 0.3497, 0.3553], ["O", 0.765, 0.1018, 0.5446], ["O", 0.6257, 0.5117, 0.7686], ["Sc", 0.1746, 0.9748, 0.36], ["O", 0.428, 0.1262, 0.1763], ["O", 0.7659, 0.1311, 0.0864], ["Ga", 0.3047, 0.626, 0.7522], ["O", 0.6255, 0.5509, 0.1132], ["O", 0.2223, 0.5994, 0.6081], ["O", 0.0779, 0.7688, 0.7211], ["O", 0.7464, 0.5936, 0.3502], ["O", 0.8221, 0.4306, 0.1599], ["O", 0.3701, 0.4595, 0.0001], ["Sc", 0.2842, 0.3789, 0.8581], ["Sc", 0.2863, 0.6199, 0.0157], ["Sc", 0.724, 0.2524, 0.226], ["O", 0.9439, 0.3491, 0.7421], ["O", 0.9007, 0.1986, 0.3114], ["O", 0.5727, 0.7458, 0.8969], ["O", 0.8777, 0.6261, 0.7928], ["Sc", 0.7045, 0.9286, 0.6012], ["O", 0.3323, 0.2176, 0.9551], ["O", 0.4325, 0.7115, 0.6678], ["O", 0.6689, 0.111, 0.3327], ["Sc", 0.8969, 0.9879, 0.8431], ["Sc", 0.8019, 0.471, 0.723], ["O", 0.2954, 0.7433, 0.8704], ["O", 0.9436, 0.9612, 0.0233], ["Sc", 0.0599, 0.2498, 0.4112], ["O", 0.8526, 0.5486, 0.5715], ["Ga", 0.0764, 0.6852, 0.1684], ["O", 0.3873, 0.4703, 0.7313], ["O", 0.6834, 0.7349, 0.6345], ["Ga", 0.542, 0.3773, 0.7121], ["O", 0.1127, 0.0636, 0.1815], ["O", 0.8455, 0.894, 0.7029], ["Sc", 0.377, 0.7584, 0.3252], ["O", 0.1206, 0.2854, 0.8841], ["O", 0.9846, 0.2508, 0.0568], ["O", 0.4699, 0.1198, 0.4694], ["O", 0.5516, 0.9496, 0.6957], ["O", 0.7114, 0.9802, 0.9159], ["O", 0.9392, 0.6477, 0.2449], ["Ga", 0.7001, 0.4291, 0.033], ["O", 0.9867, 0.4932, 0.9851], ["O", 0.2748, 0.2256, 0.704], ["O", 0.5308, 0.5632, 0.4798], ["O", 0.5633, 0.913, 0.1483], ["O", 0.2503, 0.3708, 0.4596], ["Sc", 0.6346, 0.7109, 0.4494], ["Sc", 0.4219, 0.3008, 0.106], ["Sc", 0.1712, 0.1851, 0.0424], ["Sc", 0.0204, 0.4119, 0.1472], ["O", 0.1908, 0.5389, 0.8578], ["O", 0.0682, 0.0357, 0.7947], ["Ga", 0.7819, 0.6069, 0.1862], ["Sc", 0.3984, 0.1192, 0.8094], ["O", 0.3036, 0.6015, 0.3726], ["Ga", 0.5786, 0.67, 0.7455], ["O", 0.3728, 0.7476, 0.1186], ["Ga", 0.5739, 0.9069, 0.8572], ["O", 0.7755, 0.8449, 0.4529], ["O", 0.829, 0.1483, 0.8022], ["O", 0.2214, 0.9745, 0.9918], ["Ga", 0.9555, 0.3439, 0.9103], ["Sc", 0.5586, 0.729, 0.1008], ["O", 0.5421, 0.2347, 0.8072], ["Sc", 0.0952, 0.1981, 0.7248], ["O", 0.0969, 0.8332, 0.2397], ["O", 0.7762, 0.3596, 0.9069], ["Sc", 0.5622, 0.5016, 0.3121], ["O", 0.4204, 0.4054, 0.2545], ["O", 0.8448, 0.9627, 0.2463], ["O", 0.6048, 0.298, 0.0739], ["O", 0.1683, 0.5531, 0.152], ["Sc", 0.3868, 0.9643, 0.093], ["O", 0.503, 0.8579, 0.459], ["O", 0.7107, 0.3241, 0.6303], ["O", 0.7487, 0.7545, 0.1132], ["Sc", 0.9358, 0.1015, 0.1529], ["Sc", 0.6168, 0.2336, 0.486], ["Ga", 0.0957, 0.9149, 0.0826], ["O", 0.0876, 0.7478, 0.0117], ["O", 0.0005, 0.7091, 0.481], ["O", 0.3373, 0.9344, 0.2769], ["Sc", 0.1967, 0.8935, 0.816], ["O", 0.251, 0.8427, 0.4894], ["O", 0.5407, 0.693, 0.2826], ["O", 0.1976, 0.1354, 0.4327], ["Sc", 0.6908, 0.1816, 0.9216]]}, "run_times": ["r²SCAN and HSE06 on the channel's crystal in our DFT code (8 atoms): 8 s on 16 vCPUs (Intel Xeon).", "melt and quench of the insulator on the channel with PET-MAD, 10 runs (280 atoms): 1,276 to 1,896 s each on 16 vCPUs (AMD EPYC).", "r²SCAN relaxation of the stack in our DFT code, 10 runs (376 atoms): 144 to 460 s each on 16 vCPUs (Intel Xeon).", "melt, quench and vibrations of the glass with PET-MAD, on its energy's gradient, 6 runs (110 atoms): 4,168 to 4,472 s each on 4 vCPUs (AMD EPYC).", "r²SCAN relaxation of the glass in our DFT code, 6 runs (110 atoms): 102 to 1,292 s each on 16 vCPUs (AMD EPYC, Intel Xeon).", "levels of the glass in our DFT code, once with HSE06 and twice with dielectric-dependent PBE0, 6 runs (110 atoms): 238 to 646 s each on 16 vCPUs (AMD EPYC, Intel Xeon)."]}